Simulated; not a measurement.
{"formula": "Cu2CdGeSe2S2", "space_group": "C2", "property": "lattice thermal conductivity", "of": {"temperature_K": 300}, "method": {"name": "the phonons' Boltzmann equation with three-phonon, four-phonon and isotope scattering, and wave-like tunnelling between branches, on forces from r²SCAN", "program": "The DFT code, phono3py 4.13 and FourPhonon 1.3, with our own scripts for the force constants", "known_error": "In our test of r²SCAN near 300 K on 44 crystals that are bonded in three dimensions, it lay typically 13% above single crystals' measured values and 50% above polycrystals', and one in ten was off by a factor of 2."}, "notes": ["Se and S are ordered here on sites with like surroundings, over which a real sample may mix them at random. The conductivity is the ordered model's. Scattering by disorder is left out, so the disordered alloy's may be several times lower, above all where it mixes unlike masses.", "The conductivity is a mean over directions, for the perfect lattice as it is at 0 K, whether or not that survives to this temperature.", "The force constants were fitted to the forces in 178 randomly displaced supercells, with Born charges found by perturbation theory with r²SCAN.", "The strongest bonds set the cubic forces' share, which says little of a loosely held atom.", "The carriers' medians are weighted by the heat that each mode carries, and that of the free path needn't be the product of the other two. These medians follow whichever modes still carry the heat, so more scattering can raise them.", "Branches are counted from the lowest at each wavevector.", "The phonons' mesh has 1,210 wavevectors, and a listed mode's share of the heat is that of all its equivalent wavevectors together. The modes nearest Γ also stand for the longer waves that the mesh misses, so their shares, and those of the lowest frequencies, depend on the mesh. The four-phonon rates are sampled at random, so the lifetime and share of a mode that is scattered mostly that way can be far off.", "Tunnelling between branches is in the conductivity, and is left out of the shares of the heat and of the medians.", "The grains' walls are taken to scatter every phonon. The values by axis within one grain have the bulk crystal's tunnelling.", "Wavevectors q are in the reciprocal axes of the conventional cell.", "The remaining notes are on the crystal's structure and ground state.", "r²SCAN puts Cu's and Ag's filled d levels too high, so such a compound's gap is typically 0.6 to 1.1 eV too narrow, and can close."], "structure": {"cell": {"a": 12.092, "b": 5.626, "c": 5.64, "beta": 117.02}, "sites": [["Cu", "4c", 0.2505, 0, 0.2798], ["Cd", "2a", 0, 0.4955, 0], ["Ge", "2b", 0, 0.015, 0.5], ["Se", "4c", 0.1381, 0.7775, 0.8663], ["S", "4c", 0.1313, 0.2344, 0.4021]], "relaxed_in": "r²SCAN", "starting_structure": "a calculated one from the Open Quantum Materials Database"}, "values": {"conductivity_W_per_m_K": 3.7, "conductivity_by_axis_W_per_m_K": {"a": 3.6, "b": 3.6, "c": 3.9}, "principal_conductivities_W_per_m_K": [3.5, 3.6, 3.9], "isotopically_pure_conductivity_W_per_m_K": 3.7, "conductivity_in_100_nm_grains_W_per_m_K": 1.7, "conductivity_by_axis_within_one_100_nm_grain_W_per_m_K": {"a": 1.6, "b": 1.8, "c": 1.8}, "frequency_below_which_heat_is_carried_in_100_nm_grains_cm-1": {"50%": 37, "90%": 81}, "percent_of_heat_by_the_lowest_three_branches_in_100_nm_grains": 79, "lattice_thermal_diffusivity_mm2_per_s": 2.0, "isochoric_heat_capacity_MJ_per_m3_K": 1.81, "heat_carriers": {"median_free_path_nm": 140, "median_speed_km_per_s": 2.3, "median_lifetime_ps": 53, "percent_of_heat_capacity_that_carries_half_the_heat": 0.28}, "frequency_below_which_heat_is_carried_cm-1": {"50%": 27, "90%": 57}, "percent_of_heat_by_frequency_cm-1": {"0 to 20": 28, "20 to 30": 31, "30 to 40": 21, "40 to 50": 8, "50 to 60": 4, "60 to 70": 3, "70 to 80": 2, "over 80": 5}, "percent_of_heat_by_branch": {"1": 36, "2": 32, "3": 23, "4": 1, "5": 2, "6": 2, "7 to 24": 5}, "modes_that_carry_the_most_heat": [{"branch": 3, "at": "q = (0, 1/11, 0)", "equivalent_wavevectors": 2, "frequency_cm-1": 23, "speed_km_per_s": 4.2, "lifetime_ps": 110, "percent_of_heat": 3.9}, {"branch": 1, "at": "q = (0, 0, 1/11)", "equivalent_wavevectors": 2, "frequency_cm-1": 12, "speed_km_per_s": 2.5, "lifetime_ps": 260, "percent_of_heat": 3.4}, {"branch": 3, "at": "q = (1/5, 0, 0)", "equivalent_wavevectors": 2, "frequency_cm-1": 25, "speed_km_per_s": 3.9, "lifetime_ps": 100, "percent_of_heat": 3.3}, {"branch": 3, "at": "q = (0, 0, 1/11)", "equivalent_wavevectors": 2, "frequency_cm-1": 27, "speed_km_per_s": 4.4, "lifetime_ps": 73, "percent_of_heat": 2.9}, {"branch": 3, "at": "q = (1/5, 0, −1/11)", "equivalent_wavevectors": 2, "frequency_cm-1": 29, "speed_km_per_s": 4.4, "lifetime_ps": 71, "percent_of_heat": 2.9}, {"branch": 2, "at": "q = (1/5, 1/11, −1/11)", "equivalent_wavevectors": 4, "frequency_cm-1": 19, "speed_km_per_s": 2.6, "lifetime_ps": 120, "percent_of_heat": 2.7}, {"branch": 2, "at": "q = (1/5, 0, 0)", "equivalent_wavevectors": 2, "frequency_cm-1": 16, "speed_km_per_s": 2.5, "lifetime_ps": 190, "percent_of_heat": 2.5}, {"branch": 3, "at": "q = (1/5, 1/11, 0)", "equivalent_wavevectors": 4, "frequency_cm-1": 36, "speed_km_per_s": 4.1, "lifetime_ps": 43, "percent_of_heat": 2.5}], "heat_capacity_weighted_anharmonic_linewidth_percent_of_frequency": 3.3, "cubic_forces_at_classical_thermal_displacements_percent_of_harmonic": 22, "four_phonon_percent_of_heat_carrying_phonons_scattering": 15, "tunnelling_percent_of_conductivity": 3}, "ground_state": {"method": "r²SCAN", "program": "dft", "energy_above_hull_meV_per_atom": 12, "magnetic_order": "none"}, "notes_on_the_results": {"notes": ["The direction of the lowest principal value lies 12° from the normal to b and c.", "The conductivity would be 18% higher without four-phonon scattering, and unchanged in the relaxation-time approximation.", "Our own correction for the longest sound waves, which phono3py's mesh samples poorly, gives 19% of the conductivity.", "Tunnelling isn't calculated again for the mean values without four-phonon scattering, with one isotope of each element and in grains, but is held at 0.10 W/(m K).", "By the fitted force constants, the lowest optical mode at Γ is 54 cm⁻¹, with 39% of its kinetic energy on Cd, 33% on Cu and 20% on Se; and the lowest mode of the waves that double the cell, at q = (1, 0, 1/2), is 46 cm⁻¹, with 60% of its kinetic energy on Cd, 20% on Se and 12% on Cu.", "A separate calculation of its harmonic spectrum, by frozen waves, found no imaginary mode at its own wavevectors."]}, "run_times": {"this_property": ["Drawing of randomly displaced supercells: 2 s on 4 vCPUs (AMD EPYC).", "r²SCAN single point, 182 runs: from 14 s (24 atoms, 32 k-points) to 75 s (40 atoms, 72 k-points) on 16 vCPUs (AMD EPYC), summing to 95 min.", "r²SCAN DFPT permittivity and Born charges with their ground state (8 atoms, 240 k-points, further k-points of its own for the field's response): 2.0 min on 16 vCPUs (AMD EPYC).", "phono3py and FourPhonon, phonon Boltzmann transport with three-phonon scattering and randomly sampled four-phonon processes, after a fit of force constants to given forces (8 atoms, 1,210 three-phonon q-points): 5.7 min on 16 vCPUs (AMD EPYC).", "Together these used 27 vCPU-hours."]}}